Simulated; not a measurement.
{"formula": "Ba5Bi3F", "space_group": "I4/mcm", "property": "dielectric response", "method": {"name": "r²SCAN perturbation theory for the field, and r²SCAN+rVV10 finite displacements for the vibrations, at 0 K", "program": "dft", "known_error": "In our tests against measurements, in r²SCAN, electronic permittivities of main-group and closed-shell compounds were typically 4% too high (65 crystals), and static ones from 20 to 40 were 16% off (20, mostly measured at room temperature)."}, "notes": ["In our tests on crystals that have gaps under 1.5 eV and no Pb or Bi, the electronic permittivity was up to 40% off.", "The indices and the reflectance, at normal incidence, hold well below the gap and above the vibrations, and the polarisability is by Clausius and Mossotti's relation. A single permittivity is a mean over directions, and the single index and the reflectance follow from the mean electronic permittivity. The principal indices are listed lowest first, and the birefringence is their spread.", "Tensors have x along a and y in the plane of a and b, and a Born tensor is that of the atom at its site's listed position, with a row for each direction of the field. An element's sites are numbered in the structure's order.", "The listed frequencies are harmonic, at Γ and transverse, with each degenerate set given once. Stability away from Γ wasn't calculated.", "The remaining notes are on the crystal's structure and ground state.", "The ground state's two gaps alone don't show whether spin–orbit coupling has inverted the bands.", "Without spin–orbit coupling, the gap in r²SCAN+rVV10 of a compound of Pb, Bi or Po can be far wider than the real one, as it is in PbTe and Bi₂Te₃.", "With spin–orbit coupling a gap in r²SCAN+rVV10 is usually too narrow, unless the bands are inverted, so it needn't be nearer the real one than the gap without."], "caution": "Some of these results are doubtful; see the notes after them.", "structure": {"cell": {"a": 9.54, "c": 15.502}, "sites": [["Ba", "4c", 0, 0, 0], ["Ba", "16l", 0.152, 0.652, 0.1434], ["Bi", "4a", 0, 0, 0.25], ["Bi", "8h", 0.3482, 0.8482, 0], ["F", "4b", 0, 0.5, 0.25]], "relaxed_in": "r²SCAN+rVV10", "starting_structure": "a calculated one from the Alexandria database"}, "values": {"static_permittivity": 24.1, "electronic_permittivity": 10.1, "ionic_permittivity": 14.0, "refractive_index": 3.18, "principal_refractive_indices": [3.028, 3.252, 3.252], "birefringence": 0.224, "reflectance_below_the_gap": 0.272, "electronic_polarisability_Å3_per_formula_unit": 63.3, "static_permittivity_tensor": [[25.6, 0, 0], [0, 25.6, 0], [0, 0, 21.2]], "electronic_permittivity_tensor": [[10.6, 0, 0], [0, 10.6, 0], [0, 0, 9.17]], "born_charges_e": [{"site": "Ba1", "mean": 2.57, "tensor": [[2.64, -0.2, 0], [0.2, 2.64, 0], [0, 0, 2.44]]}, {"site": "Ba2", "mean": 2.59, "tensor": [[2.64, -0.02, 0.03], [-0.02, 2.64, 0.03], [0.02, 0.02, 2.48]]}, {"site": "Bi1", "mean": -3.46, "tensor": [[-3.32, 0, 0], [0, -3.32, 0], [0, 0, -3.75]]}, {"site": "Bi2", "mean": -3.54, "tensor": [[-3.86, 0.16, 0], [0.16, -3.86, 0], [0, 0, -2.9]]}, {"site": "F", "mean": -2.37, "tensor": [[-2.17, 0, 0], [0, -2.17, 0], [0, 0, -2.79]]}], "infrared_active_frequencies_cm-1": [44, 50, 50, 57, 63, 67, 71, 81, 94, 98, 109, 209, 234], "permittivity_that_each_adds": [3.38, 0.08, 0.59, 1.95, 0.68, 2.12, 1.3, 2.28, 0.31, 0.31, 0.04, 0.61, 0.37], "other_optical_frequencies_cm-1": [32, 34, 44, 46, 48, 48, 50, 55, 57, 58, 66, 66, 70, 74, 75, 90, 95, 95, 97, 105, 133, 135, 208, 236], "highest_polar_longitudinal_frequency_cm-1": 249}, "ground_state": {"method": "r²SCAN+rVV10", "program": "dft", "energy_above_hull_meV_per_atom": 0, "magnetic_order": "none"}, "notes_on_the_results": {"notes": ["The least direct gap is only 0.94 eV in r²SCAN+rVV10, whose gaps are usually too narrow, and spin–orbit coupling is left out, so the electronic permittivity and the figures that follow from it may be far off.", "Of the 14.0 that the ions add to the mean permittivity, 3.38 comes from the vibration at 44 cm⁻¹ (kinetic energy 62% Bi and 38% Ba), 2.28 from that at 81 cm⁻¹ (60% Ba and 39% Bi) and 2.12 from that at 67 cm⁻¹ (74% Ba and 25% Bi). The polar vibrations' mean frequency, weighted by what each adds and taken over inverse squares, is 59 cm⁻¹.", "The lowest optical vibration's kinetic energy is 100% Ba, and the highest one's 96% F.", "Spin–orbit coupling more than halves the gap in r²SCAN+rVV10, so these values, which leave it out, may be far off.", "The structure's symmetry forbids piezoelectricity."]}, "run_times": {"this_property": ["r²SCAN+rVV10 finite-difference Γ-point phonons with their ground state (18 atoms, 32 k-points): 2.3 min on 16 vCPUs (Intel Xeon).", "r²SCAN DFPT permittivity and Born charges with their ground state (18 atoms, 32 k-points, 686-point k-mesh for the density and further k-points of its own for the field's response): 5.5 min on 16 vCPUs (AMD EPYC).", "Together these used 2.1 vCPU-hours."]}}